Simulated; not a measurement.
{"formula": "Ba2WO5", "space_group": "Pnma", "property": "electric field gradients and quadrupole couplings", "method": {"name": "r²SCAN", "program": "dft", "known_error": "In our tests on 74 crystals, 83 quadrupole couplings of various elements lay typically 10% from the measured ones, and within 25% four times in five, though small ones can be far off."}, "notes": ["The gradients are for atoms at rest. Vzz is the tensor's principal value of largest size. A coupling is the size of eQVzz/h, for the isotope's tabulated quadrupole moment Q (Stone, IAEA, INDC(NDS)-0833, 2021). A site's number counts its element's sites in the structure's order.", "Spin–orbit coupling is left out, which can move the gradients at and beside W. In our tests it moved some heavy elements' by next to nothing, and Bi's in Bi₂Se₃ by over half.", "We haven't compared a gradient at W with measurement, so the known error doesn't cover it.", "The remaining notes are on the crystal's structure and ground state.", "In a wide-gap oxide of Ti, V, Nb, Ta, Mo or W, the gap in r²SCAN is typically 0 to 15% below the measured edge of absorption, by our tests."], "structure": {"cell": {"a": 7.422, "b": 5.736, "c": 11.533}, "sites": [["Ba", "4c", 0.0218, 0.25, 0.2143], ["Ba", "4c", 0.3229, 0.25, 0.9158], ["W", "4c", 0.322, 0.25, 0.5657], ["O", "4a", 0, 0, 0], ["O", "4c", 0.2251, 0.25, 0.4092], ["O", "4c", 0.4734, 0.25, 0.6947], ["O", "8d", 0.1768, 0.0103, 0.6143]], "relaxed_in": "r²SCAN", "starting_structure": "a calculated one from the Materials Project"}, "values": {"sites": {"Ba1": {"Vzz_1e21_V_per_m2": -10.2, "asymmetry": 0.34, "isotope": "137Ba", "quadrupole_coupling_size_MHz": 58.3, "highest_NQR_line_MHz": 29.7}, "Ba2": {"Vzz_1e21_V_per_m2": -5.81, "asymmetry": 0.61, "isotope": "137Ba", "quadrupole_coupling_size_MHz": 33.1, "highest_NQR_line_MHz": 17.6}, "W": {"Vzz_1e21_V_per_m2": -22.0, "asymmetry": 0.44}, "O1": {"Vzz_1e21_V_per_m2": 4.91, "asymmetry": 0.69, "Vzz_axis": "towards a neighbouring W", "isotope": "17O", "quadrupole_coupling_size_MHz": 3.04, "highest_NQR_line_MHz": 0.847}, "O2": {"Vzz_1e21_V_per_m2": -1.72, "asymmetry": 0.79, "Vzz_axis": "at 67° to its shortest bond (to W)", "isotope": "17O", "quadrupole_coupling_size_MHz": 1.07, "highest_NQR_line_MHz": 0.292}, "O3": {"Vzz_1e21_V_per_m2": -1.8, "asymmetry": 0.39, "Vzz_axis": "at 39° to its shortest bond (to W)", "isotope": "17O", "quadrupole_coupling_size_MHz": 1.11, "highest_NQR_line_MHz": 0.324}, "O4": {"Vzz_1e21_V_per_m2": -1.08, "asymmetry": 0.36, "Vzz_axis": "at 47° to its shortest bond (to W)", "isotope": "17O", "quadrupole_coupling_size_MHz": 0.67, "highest_NQR_line_MHz": 0.196}}}, "ground_state": {"method": "r²SCAN", "program": "dft", "energy_above_hull_meV_per_atom": 0, "magnetic_order": "none"}, "notes_on_the_results": {"notes": ["By Löwdin's projections, O1's p orbital along the axis of Vzz holds 1.61 electrons, and the two across it 1.71 each on average; O2's p orbital along the axis of Vzz holds 1.68 electrons, and the two across it 1.63 each on average; O3's p orbital along the axis of Vzz holds 1.67 electrons, and the two across it 1.61 each on average. These counts move charge from anions to cations, so they compare only between sites with like neighbours, and to about 0.03 electron. So small an imbalance says little about the gradient."]}, "run_times": {"this_property": ["r²SCAN single point with electric field gradients (32 atoms, 80 k-points): 12 s on 16 vCPUs (AMD EPYC).", "r²SCAN single point (32 atoms, 80 k-points): 13 s on 16 vCPUs (AMD EPYC).", "Together these used 6.7 vCPU-minutes."]}}